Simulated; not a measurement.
{"formula": "NdPt3B", "space_group": "P4mm", "property": "electric field gradients and quadrupole couplings", "method": {"name": "r²SCAN", "program": "our DFT code", "known_error": "These runs use's own PAW data, which differ from the ground state's."}, "notes": ["The gradients are for atoms at rest. Vzz is the tensor's principal value of largest size. A coupling is the size of eQVzz/h, for the isotope's tabulated quadrupole moment Q (Stone, IAEA, INDC(NDS)-0833, 2021). A site's number counts its element's sites in the structure's order.", "Spin–orbit coupling is left out, which can move the gradients at and beside Pt. In our tests it moved some heavy elements' by next to nothing, and Bi's in Bi₂Se₃ by over half.", "In our tests on five metals of lanthanides with 4f in the core, each relaxed in both codes, our DFT code's and VASP's gradients at atoms other than the lanthanide and Pt differed by up to a quarter, and small ones and their asymmetries by more.", "Any hyperfine field from the 4f moments of Nd is left out.", "The remaining notes are on the crystal's structure and ground state.", "Nd is calculated as trivalent, with its 4f electrons held in the core, so their moment and levels are left out. Its PAW file is pslibrary's, regenerated with an added f projector that was set by agreement with VASP.", "The ground state's values with spin–orbit coupling are our DFT code's without it, plus the changes that VASP finds in r²SCAN, since our DFT code can't add it with our PAW files that hold 4f electrons in the core."], "caution": "Some of these results are doubtful; see the notes after them.", "structure": {"cell": {"a": 4.02, "c": 5.079}, "sites": [["Nd", "1a", 0, 0, 0], ["Pt", "1b", 0.5, 0.5, 0.1162], ["Pt", "2c", 0.5, 0, 0.5168], ["B", "1b", 0.5, 0.5, 0.704]], "relaxed_in": "r²SCAN", "starting_structure": "a measured one from the Crystallography Open Database"}, "values": {"sites": {"Nd": {"Vzz_1e21_V_per_m2": null}, "Pt1": {"Vzz_1e21_V_per_m2": -35.8, "asymmetry": 0.0, "Vzz_axis": "along c (towards a neighbouring B)"}, "Pt2": {"Vzz_1e21_V_per_m2": 20.8, "asymmetry": 0.53, "Vzz_axis": "along c"}, "B": {"Vzz_1e21_V_per_m2": -0.7, "asymmetry": 0.0, "isotope": "11B", "quadrupole_coupling_size_MHz": 0.682, "highest_NQR_line_MHz": 0.341}}}, "ground_state": {"method": "r²SCAN", "program": "our DFT code", "energy_above_hull_meV_per_atom": 0, "magnetic_order_without_4f_moments": "none"}, "notes_on_the_results": {"notes": ["In 10²¹ V/m², Vzz comes out as −0.14 (asymmetry 0.00) at Nd. That isn't given as a value, since the 4f electrons are frozen as a round shell, which leaves out their own gradient.", "By Löwdin's projections in our DFT code, Pt1's d orbitals hold 8.96 electrons, and dxy + dx²−y² − (dxz + dyz)/2 − dz² is +0.17, with z along the axis of Vzz; Pt2's d orbitals hold 8.92 electrons, and dxy + dx²−y² − (dxz + dyz)/2 − dz² is −0.12, with z along the axis of Vzz. These counts move charge from anions to cations, so they compare only between sites with like neighbours, and to about 0.03 electron. A positive imbalance makes Vzz more positive, but uneven p orbitals, which aren't counted, often outweigh it.", "The gradient at Pt1 and Pt2 is what is left of large parts that cancel.", "At B, a coarser mesh of k-points may change the gradient by up to a quarter, or by 0.04 × 10²¹ V/m² where it is small.", "We haven't compared a gradient at Pt1 and Pt2 with measurement, so the known error doesn't cover it."]}, "run_times": {"this_property": ["Our DFT code, r²SCAN single point with electric field gradients (5 atoms, 4,800 k-points): 1.8 min on 4 vCPUs (Intel Xeon).", "Our DFT code, r²SCAN single point with electric field gradients on a coarser k-mesh as a check (5 atoms, 2,178 k-points): 58 s on 4 vCPUs (Intel Xeon).", "Our DFT code, r²SCAN single point (5 atoms, 1,008 k-points): 15 s on 4 vCPUs (AMD EPYC).", "Together these used 12 vCPU-minutes."]}}